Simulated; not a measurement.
{"formula": "ZnInGaTe2S2", "space_group": "C2", "property": "electric field gradients and quadrupole couplings", "method": {"name": "r²SCAN+rVV10", "program": "dft", "known_error": "In our tests on 74 crystals, 83 quadrupole couplings of various elements lay typically 10% from the measured ones, and within 25% four times in five, though small ones can be far off."}, "notes": ["The gradients are for atoms at rest. Vzz is the tensor's principal value of largest size. A coupling is the size of eQVzz/h, for the isotope's tabulated quadrupole moment Q (Stone, IAEA, INDC(NDS)-0833, 2021).", "Spin–orbit coupling is left out, which can move the gradients at and beside In and Te. In our tests it moved some heavy elements' by next to nothing, and Bi's in Bi₂Se₃ by over half.", "The remaining notes are on the crystal's structure and ground state.", "The gap in r²SCAN+rVV10 is typically 20 to 30% too narrow, by our tests."], "structure": {"cell": {"a": 8.082, "b": 10.972, "c": 5.886, "beta": 133.28}, "sites": [["Zn", "2a", 0, 0, 0], ["In", "2a", 0, 0.5076, 0], ["Ga", "2b", 0, 0.7772, 0.5], ["Te", "4c", 0.2146, 0.1536, 0.4738], ["S", "4c", 0.2259, 0.8799, 0.9693]], "relaxed_in": "r²SCAN+rVV10", "starting_structure": "a calculated one from the Open Quantum Materials Database"}, "values": {"sites": {"Zn": {"Vzz_1e21_V_per_m2": -1.7, "asymmetry": 0.76, "isotope": "67Zn", "quadrupole_coupling_size_MHz": 5.01, "highest_NQR_line_MHz": 1.38}, "In": {"Vzz_1e21_V_per_m2": -4.27, "asymmetry": 0.06, "isotope": "115In", "quadrupole_coupling_size_MHz": 79.7, "highest_NQR_line_MHz": 13.3}, "Ga": {"Vzz_1e21_V_per_m2": 1.17, "asymmetry": 0.3, "Vzz_axis": "along b", "isotope": "69Ga", "quadrupole_coupling_size_MHz": 4.85, "highest_NQR_line_MHz": 2.46}, "Te": {"Vzz_1e21_V_per_m2": -28.5, "asymmetry": 0.49}, "S": {"Vzz_1e21_V_per_m2": -10.2, "asymmetry": 0.31, "isotope": "33S", "quadrupole_coupling_size_MHz": 17.1, "highest_NQR_line_MHz": 8.7}}}, "ground_state": {"method": "r²SCAN+rVV10", "program": "dft", "energy_above_hull_meV_per_atom": 62, "magnetic_order": "none"}, "notes_on_the_results": {"notes": ["By Löwdin's projections, Ga's p orbital along the axis of Vzz holds 0.61 electrons, and the two across it 0.61 each on average. These counts move charge from anions to cations, so they compare only between sites with like neighbours, and to about 0.03 electron. In our tests an imbalance of under 0.2 electron followed the gradient poorly."]}, "run_times": {"this_property": ["r²SCAN+rVV10 single point with electric field gradients (7 atoms, 200 k-points): 27 s on 4 vCPUs (AMD EPYC).", "r²SCAN+rVV10 single point (7 atoms, 200 k-points): 45 s on 4 vCPUs (AMD EPYC).", "Together these used 4.8 vCPU-minutes."]}}